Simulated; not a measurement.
{"formula": "BaSr3O4", "space_group": "Cmmm", "property": "point defect", "of": {"defect": "interstitial Ba"}, "method": {"name": "HSE06 supercell at one k-point, with the atoms held where r²SCAN left them after a search in PBEsol, and corrected for its size", "program": "VASP 6.6.1, with our DFT code for the band gap and the permittivities, and pydefect 0.10.1 for the correction"}, "notes": ["Charges from +2 to 0 were calculated, in a supercell of 48 atoms whose images lie 9.8 Å apart. There, at one mean-value k-point, away from Γ, VASP relaxed seven defect structures with PBEsol, and then, with r²SCAN, the best at each charge that the defect held. A relaxation stops, often at its first step in the second functional, once it is predicted to gain under 4 meV more in the first or 8 meV in the second, and that gain is counted. One that runs out of steps may have up to 50 meV left. The size correction (after Kumagai and Oba) uses a static permittivity of 23 to 25 by axis.", "Only its likeliest places were calculated, so a lower one may have been missed. Only the nearest neighbours are listed, so longer bonds may be left out.", "The remaining notes are on the crystal's structure and ground state.", "The gap in r²SCAN is typically 20 to 30% too narrow, by our tests."], "caution": "Some of these results are doubtful; see the notes after them.", "structure": {"cell": {"a": 7.45, "b": 10.521, "c": 3.715}, "sites": [["Ba", "2a", 0, 0, 0], ["Sr", "2b", 0.5, 0, 0], ["Sr", "4f", 0.25, 0.25, 0.5], ["O", "4h", 0.261, 0, 0.5], ["O", "4i", 0, 0.255, 0]], "relaxed_in": "r²SCAN", "starting_structure": "a calculated one from the Alexandria database"}, "values": {"host_band_gap_eV": 4.17, "stable_charges": [2, 1, 0], "further_charges_may_be_stable": true, "transition_levels": [{"charges": "+2/+1", "above_valence_band_eV": 3.61, "below_conduction_band_eV": 0.55}, {"charges": "+1/0", "above_valence_band_eV": null, "below_conduction_band_eV": null}]}, "ground_state": {"method": "r²SCAN", "program": "our DFT code", "energy_above_hull_meV_per_atom": 26, "magnetic_order": "none"}, "notes_on_the_results": {"notes": ["VASP then ran HSE06 on three of the defect's structures and on the perfect cell, with the atoms held. Those are the states that were stable in r²SCAN or might become so, and the hybrid hasn't tested any other charge. The valence-band top is the perfect cell's highest level, moved by r²SCAN's step from its k-point to the true top, and the gap of 4.2 eV is HSE06's by our DFT code.", "As the Fermi level rises through the gap, the defect's charge goes from +2 to +1, then 0. (+2/+1) lies 3.61 eV above the valence-band top and 0.55 eV below the conduction-band bottom. (+1/0) isn't settled: at a charge of 0, a further electron may well be held like the one before it, but this method can't show by how much. It isn't known whether the defect can turn negative.", "Counting from the valence-band top, the study from r²SCAN's energies, in the same gap, has (+2/+1) at 3.38 eV; (+1/0) not settled. That study's energy at a charge of +1 isn't plain r²SCAN's, whose self-interaction tends to spread a carrier. The trapped electron's energy is taken from its orbital, as calculated in the same structure without that carrier. Not all of that study's levels are settled.", "At a charge of +2, it has 4 O at 2.41 Å and 4 Sr at 2.90 to 2.94 Å, and 4 Sr atoms have moved 0.6 to 0.7 Å away from it. At a charge of +1, with one unpaired electron and 61% of the atoms' spin on three Ba, it has 4 O at 2.44 Å and 4 Sr at 2.90 Å, and 2 Sr atoms have moved 0.7 Å away from it.", "With self-interaction taken out, the study in r²SCAN traps an electron 0.79 eV from the conduction-band bottom, at a charge of +1. Methods can differ by half an eV or more on such a carrier, even on one structure.", "HSE06 often makes so wide a gap too narrow, by a few tenths of an eV or, in the widest, by over 2 eV, so levels may lie further from one edge or both than is given, and one just inside the true gap may be missed.", "The remaining notes are on the crystal's structure and ground state.", "Learned potentials relaxed some other structures of this formula and put them higher, and DFT didn't calculate them, so one may still be lower."], "on_the_method": {"known_error": "This sort of defect wasn't checked systematically, but donors' levels deeper than 0.1 eV were 0.3 eV from measured ones on average, and anion vacancies' 0.5 eV."}}, "run_times": {"this_property": ["Our DFT code, r²SCAN single point (8 atoms, 54 k-points): 6 s on 4 vCPUs (AMD EPYC).", "Our DFT code, HSE06 single point with band energies (8 atoms, 45 k-points, bands at 3 k-points): 23 s on 16 vCPUs (AMD EPYC).", "Our DFT code, r²SCAN single point with band energies (8 atoms, 128 k-points, bands at 4 k-points): 5 s on 4 vCPUs (AMD EPYC).", "Our DFT code, r²SCAN DFPT Γ-point phonons, permittivity and Born charges with their ground state (8 atoms, 54 k-points, further k-points of its own for the field's response): 15 s on 16 vCPUs (AMD EPYC).", "pydefect, finite-size charge corrections, 14 runs: 2 to 3 s each on 4 vCPUs, summing to 33 s.", "Its runs, timed or not, include those on the perfect crystal, and the semilocal search for the defect's structures."]}}